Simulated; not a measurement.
{"formula": "Ba2NiWO6", "space_group": "Fm-3m", "property": "relaxed structure and ground state", "method": {"name": "optB86b-vdW", "program": "VASP 6.6.1", "in_general": "The crystal is relaxed with density functional theory in VASP, a plane-wave PAW code, using optB86b-vdW, a nonlocal van der Waals functional, with spin. DFT starts from a learned potential's guess (PET-MAD or PET-OMat) where that lies near the starting structure, and from the starting structure too where the guess goes far. A few collinear magnetic orders are tried wherever a moment survives, and the relaxation keeps the starting symmetry unless such an order lowers it. All this is at 0 K, for perfectly ordered crystals, without zero-point energy, spin–orbit coupling or a Hubbard U. VASP gives the energies, forces and stresses, and our own optimiser moves the atoms and the cell, with the stress corrected for the finite cutoff.", "caveats": ["This functional's exchange is a GGA's, which makes a magnetic insulator's gap far too narrow, or closes it. In our test rev-vdW-DF2 gave NiCl₂ 1.0 eV, where HSE06 gave 4.2."]}, "notes": ["This functional's exchange is a GGA's, which makes a magnetic insulator's gap far too narrow, or closes it. In our test rev-vdW-DF2 gave NiCl₂ 1.0 eV, where HSE06 gave 4.2."], "structure": {"cell": {"a": 8.062}, "sites": [["Ba", "8c", 0.25, 0.25, 0.25], ["Ni", "4a", 0, 0, 0], ["W", "4b", 0.5, 0.5, 0.5], ["O", "24e", 0.2596, 0, 0]], "relaxed_in": "optB86b-vdW", "starting_structure": "a measured one from the Crystallography Open Database", "before_relaxation": {"space_group": "Fm-3m", "cell": {"a": 8.064}, "sites": [["Ba", "8c", 0.25, 0.25, 0.25], ["Ni", "4a", 0, 0, 0], ["W", "4b", 0.5, 0.5, 0.5], ["O", "24e", 0.253, 0, 0]]}}, "values": {"volume_Å3_per_atom": 13.1, "density_g_per_cm3": 7.77, "formation_energy_eV_per_atom": -2.52, "band_gap_eV": 1.53, "least_direct_gap_eV": 1.55, "magnetic_order": "antiferromagnetic", "net_spin_moment_μB_per_formula_unit": 0.0, "largest_atomic_spin_moment_μB": 1.55}, "measured": ["Measured at an unlisted temperature: a = 8.064 Å (Nomura and Kawakubo, Journal of the Physical Society of Japan 17, 1771, 1962; COD 1541639). The relaxed volume is 0.1% smaller. In the measured cell, the relaxed fractional coordinates put every atom within 0.06 Å of its measured place."], "notes_on_the_results": {"notes": ["Relaxed Ba₂NiWO₆: space group Fm-3m, 10 atoms in the primitive cell, 13.10 Å³ per atom, 7.77 g/cm³", "Neighbours: Ba has 12 O at 2.85 Å [BaO₁₂ cuboctahedron]. Ni has 6 O at 2.09 Å [NiO₆ octahedron]. W has 6 O at 1.94 Å [WO₆ octahedron]. O has 1 W at 1.94 Å, 1 Ni at 2.09 Å (W–O–Ni 180°) and 4 Ba at 2.85 Å. The shortest Ba–Ni distance is 3.49 Å and Ba–W 3.49 Å.", "Formation energy: −2.520 eV per atom, from bcc Ba (space group Im-3m), ferromagnetic fcc Ni (space group Fm-3m), bcc W (space group Im-3m) and O₂ molecules.", "Magnetism: antiferromagnetic, with no net moment. Spins are opposed in half of the Ni–Ni pairs at 5.70 Å and in all at 8.06 Å. The spins form alternating (111) layers, 4.7 Å apart. The moments within atomic spheres, whose radii are about 0.4 of each atom's shortest bond and so grow with it, are Ni ±1.55, O ±0.05 μB.", "This is the lowest state found from four collinear starts. On the structure relaxed from parallel spins, rougher runs with fewer k-points give the states these energies in meV per Ni, by the share of Ni–Ni pairs that are opposed: this order (half at 5.70 Å), −52; 2/3 at 5.70 Å, −1.7; parallel, 0; no moments, +680. With the full k-points, and relaxed only where that promised a gain, this state lies 52 meV per Ni below parallel spins. Relaxing this order promised next to no gain, so its structure is the one to which the parallel start relaxed. In the list, the state at +680 is a metal.", "Band gap (optB86b-vdW): 1.53 eV, indirect. The least direct gap is 1.55 eV. That is in the zone of the magnetic cell, which is twice as large as the crystal's primitive cell and folds its bands."]}, "run_times": {"this_calculation": ["VASP, optB86b-vdW single point, 5 runs (10 atoms): from 39 s (3×3×3 k-mesh, light settings) to 4.3 min (4×4×4 k-mesh, spin-polarised, light settings) on 16 vCPUs, summing to 9.6 min.", "VASP, optB86b-vdW single point, 3 runs (20 atoms, spin-polarised): from 85 s (32 k-points, light settings) to 9.1 min (108 k-points) on 32 vCPUs, summing to 15 min.", "The learned potential PET-OMat, finite-difference Hessian to precondition DFT's relaxation (10 atoms): 9 s on 4 vCPUs (Intel Xeon).", "VASP, optB86b-vdW relaxation (10 atoms, 4×4×4 k-mesh, spin-polarised, 3 steps): 6.5 min on 16 vCPUs (AMD EPYC).", "VASP, optB86b-vdW single point with band energies (20 atoms, 108 k-points, bands at 108 k-points, spin-polarised): 21 min on 32 vCPUs (AMD EPYC).", "Together these used 24 vCPU-hours."]}}